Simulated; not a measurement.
{"formula": "Pb3P2S8", "space_group": "P2_13", "property": "relaxed structure and formation energy", "method": {"name": "r²SCAN+rVV10", "program": "dft"}, "notes": ["A learned potential took the relaxation's first steps, and DFT finished it. No distortion of lower symmetry was looked for, except any that an order of spins or orbitals brings, so the crystal may be unstable against one.", "The values with spin–orbit coupling rest on a further run, with no atom moved. All the others leave it out. In our tests on four compounds of Pb, formation energies lay 0.12 eV per atom below measured enthalpies on average without the coupling, and 0.03 below with it.", "The hull is built from a list of measured and predicted phases of these elements, in the same method. Most of those were relaxed by a learned potential and then loosely by DFT, which in a few left the potential's cell as it was.", "Without spin–orbit coupling, which lowers free atoms of Tl, Pb, Bi and Po, the cohesive energy is too high.", "A label such as P1 counts that element's sites, in the structure's order.", "The formation energy is relative to fcc Pb, black P (measured enthalpies usually start from red P or else from white P, which lies higher) and orthorhombic S₈.", "Our list of phases has no other structure of this formula, so none was compared.", "The gap in r²SCAN+rVV10 is typically 20 to 30% too narrow, by our tests.", "With spin–orbit coupling a gap in r²SCAN+rVV10 is usually too narrow, so it needn't be nearer the real one than the gap without."], "caution": "Some of these results are doubtful; see the notes after them.", "values": {"formation_energy_eV_per_atom": -0.54, "energy_above_hull_meV_per_atom": 0, "cohesive_energy_eV_per_atom": 3.69, "band_gap_eV": 2.47, "gap_is_direct": false, "least_direct_gap_eV": 2.49, "density_g_per_cm3": 4.78, "volume_Å3_per_atom": 25.12, "magnetic_order": "none", "formation_energy_with_spin_orbit_eV_per_atom": -0.478, "band_gap_with_spin_orbit_eV": 2.07, "least_direct_gap_with_spin_orbit_eV": 2.08, "dimensions_of_bonding": 3, "is_polar": false, "nearest_neighbours_Å": {"P–S": 2.04, "Pb–S": 2.88}, "neighbours": {"Pb": "7 S at 2.88 to 3.24 Å [1 more S at 3.48 Å]", "P1 and P2": "4 S at 2.04 to 2.08 Å", "S1, S2 and S3": "1 P at 2.04 to 2.08 Å and 3 Pb at 2.96 to 3.24 Å", "S4": "1 P at 2.05 Å and 2 Pb at 2.88 and 3.11 Å"}, "lowest_mixture_of_other_formulas": [{"formula": "Pb2P2S6", "space_group": "P2_1/c", "share_of_atoms": 0.769, "formation_energy_eV_per_atom": -0.554, "structure_is_from": "the Materials Project"}, {"formula": "PbS", "space_group": "Fm-3m", "share_of_atoms": 0.154, "formation_energy_eV_per_atom": -0.671, "structure_is_from": "the Materials Project"}, {"formula": "S", "share_of_atoms": 0.077}], "energy_above_that_mixture_meV_per_atom": -10}, "measured": ["Measured: band gap 2.4 eV (cubic acentric Pb3P2S8, powder, 300 K, UV-Vis diffuse reflectance).", "Measured: band gap 2.4 eV (cubic, indirect).", "Measured: density 4.79 g/cm³ (cubic).", "Measured: density 4.794 g/cm³ (cubic).", "Measured: smallest direct gap 2.6 eV (cubic)."], "structure": {"cell": {"a": 10.931}, "sites": [["Pb", "12b", 0.0071, 0.2753, 0.8878], ["P", "4a", 0.4014, 0.4014, 0.4014], ["P", "4a", 0.6765, 0.6765, 0.6765], ["S", "4a", 0.2936, 0.2936, 0.2936], ["S", "4a", 0.7864, 0.7864, 0.7864], ["S", "12b", 0.0081, 0.745, 0.342], ["S", "12b", 0.0197, 0.701, 0.0377]], "relaxed_in": "r²SCAN+rVV10", "before_relaxation": {"source": "a calculated one from the Materials Project", "space_group": "P2_13", "cell": {"a": 11.075}, "sites": [["Pb", "12b", 0.012, 0.2788, 0.89], ["P", "4a", 0.4023, 0.4023, 0.4023], ["P", "4a", 0.6759, 0.6759, 0.6759], ["S", "4a", 0.2968, 0.2968, 0.2968], ["S", "4a", 0.7842, 0.7842, 0.7842], ["S", "12b", 0.0107, 0.7457, 0.3427], ["S", "12b", 0.0205, 0.6964, 0.039]]}}, "notes_on_the_results": {"notes": ["Through its 7 S, Pb shares edges with 2 Pb and 3 P, and corners with 8 Pb and 1 P. Through its 4 S, P1 shares edges with 3 Pb, and corners with 3 Pb. Through its 4 S, P2 shares edges with 6 Pb.", "The relaxed crystal is itself among the listed phases, one from the Materials Project, and the Materials Project or the COD lists a sample in its space group.", "No moments survive from a start with parallel spins.", "The band gap is indirect, from a point near k = (0.22, 0.22, 0.22) to a point near k = (0.22, 0, 0). At their nearest, the two edges' k-points lie 0.18 Å⁻¹ apart. The least direct gap lies at a point near k = (0.28, 0.06, 0.06). Here k is in the reciprocal axes of the conventional cell.", "Its band edges weren't searched for again with spin–orbit coupling, so its gap with that may be too wide."], "on_the_method": {"known_error": "On compounds with a large volume per atom in our tests, it missed measured formation enthalpies by 0.06 eV per atom and volumes by 1.7% on average. Its competing phases and elements may have used any of our builds. Put on one zero, their energies agreed within 0.13 meV per atom in nine of ten, but about one magnetic run in fifty ended in another state."}}, "run_times": {"relaxation_and_ground_state": ["The learned potential PET-MAD, first guess at the structure, which DFT may not use (52 atoms): 14 s on 4 vCPUs (AMD EPYC).", "r²SCAN+rVV10 single point, 2 runs (52 atoms): 15 s (32 k-points) and 16 s (2×2×2 k-mesh, spin-polarised) on 16 vCPUs (AMD EPYC).", "r²SCAN+rVV10 single point (52 atoms, 2×2×2 k-mesh): 21 s on 4 vCPUs (AMD EPYC).", "r²SCAN+rVV10 relaxation (52 atoms, 2×2×2 k-mesh, 8 steps): 29 s on 16 vCPUs (AMD EPYC).", "r²SCAN+rVV10 single point with band energies, 2 runs (52 atoms, 3×3×3 k-mesh): 27 s (bands at 19 k-points) and 31 s (bands at 15 k-points) on 16 vCPUs (AMD EPYC).", "r²SCAN+rVV10+SOC single point with band energies (52 atoms, 2×2×2 k-mesh, bands at 10 k-points): 77 s on 16 vCPUs (AMD EPYC).", "Together these used 54 vCPU-minutes."]}}